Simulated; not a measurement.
{"formula": "NaInI2", "space_group": "R3m", "property": "electric field gradients and quadrupole couplings", "method": {"name": "r²SCAN+rVV10", "program": "dft", "known_error": "In our tests on 74 crystals, 83 quadrupole couplings of various elements lay typically 10% from the measured ones, and within 25% four times in five, though small ones can be far off."}, "notes": ["The gradients are for atoms at rest. Vzz is the tensor's principal value of largest size. A coupling is the size of eQVzz/h, for the isotope's tabulated quadrupole moment Q (Stone, IAEA, INDC(NDS)-0833, 2021). A site's number counts its element's sites in the structure's order.", "Spin–orbit coupling is left out, which can move the gradients at and beside In and I. In our tests it moved some heavy elements' by next to nothing, and Bi's in Bi₂Se₃ by over half.", "The remaining notes are on the crystal's structure and ground state.", "The gap of a halide in r²SCAN+rVV10 is typically 25 to 35% too narrow, by our tests.", "With spin–orbit coupling a gap in r²SCAN+rVV10 is usually too narrow, so it needn't be nearer the real one than the gap without."], "caution": "The crystal's structure or ground state is in some doubt; see the notes after the results.", "values": {"sites": {"Na": {"Vzz_1e21_V_per_m2": 0.012, "asymmetry": 0.0, "isotope": "23Na", "quadrupole_coupling_size_MHz": 0.03, "highest_NQR_line_MHz": 0.015}, "In": {"Vzz_1e21_V_per_m2": -2.44, "asymmetry": 0.0, "isotope": "115In", "quadrupole_coupling_size_MHz": 45.6, "highest_NQR_line_MHz": 7.6}, "I1": {"Vzz_1e21_V_per_m2": 3.78, "asymmetry": 0.0, "Vzz_axis": "along c", "isotope": "127I", "quadrupole_coupling_size_MHz": 63.0, "highest_NQR_line_MHz": 18.9}, "I2": {"Vzz_1e21_V_per_m2": 3.5, "asymmetry": 0.0, "Vzz_axis": "along c", "isotope": "127I", "quadrupole_coupling_size_MHz": 58.2, "highest_NQR_line_MHz": 17.4}}}, "structure": {"cell": {"a": 4.537, "c": 24.735}, "sites": [["Na", "3a", 0, 0, 0], ["In", "3a", 0, 0, 0.1676], ["I", "3a", 0, 0, 0.4079], ["I", "3a", 0, 0, 0.5929]], "relaxed_in": "r²SCAN+rVV10", "starting_structure": "a calculated one from the Alexandria database"}, "ground_state": {"method": "r²SCAN+rVV10", "program": "dft", "energy_above_hull_meV_per_atom": 57, "magnetic_order": "none"}, "notes_on_the_results": {"notes": ["By Löwdin's projections, I1's p orbital along the axis of Vzz holds 1.80 electrons, and the two across it 1.83 each on average; I2's p orbital along the axis of Vzz holds 1.80 electrons, and the two across it 1.83 each on average. These counts move charge from anions to cations, so they compare only between sites with like neighbours, and to about 0.03 electron. In our tests an imbalance of under 0.2 electron followed the gradient poorly.", "The remaining notes are on the crystal's structure and ground state.", "Another structure of this formula, one from Alexandria in space group R-3m, lies 12 meV per atom below the crystal."]}, "run_times": {"this_property": ["r²SCAN+rVV10 single point with electric field gradients (4 atoms, 256 k-points): 17 s on 4 vCPUs (Intel Xeon).", "r²SCAN+rVV10 single point (4 atoms, 256 k-points): 19 s on 4 vCPUs (Intel Xeon).", "Together these used 2.4 vCPU-minutes."]}}